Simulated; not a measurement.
{"formula": "Ho", "space_group": "P6_3/mmc", "property": "the elastic constants, and the bulk, shear and Young's moduli", "method": {"name": "small strains, starting from the crystal as relaxed in r²SCAN+D4", "program": "our DFT code", "run_in": "r²SCAN+D4", "as_run": ["Our DFT code strained the relaxed crystal, in r²SCAN+D4."], "in_general": "The cell is strained slightly along each independent direction, its atoms are relaxed, and the elastic constants are read from the stresses, in the ground state's own method and magnetic order. The moduli are Hill's means for a dense polycrystal at 0 K. They say how a perfect crystal gives at first, and nothing of when it yields or breaks. Our DFT code, VASP or ABINIT gives the forces and stresses, and our own scripts fit the constants to them. Outside our DFT code they also relax the atoms, and they correct VASP's stress for its cutoff.", "caveats": ["Our PAW files hold the 4f electrons of Ho in the core, as those of a trivalent ion, so its 4f moments and levels are left out unless a method treats that shell by name."]}, "notes": ["Our DFT code strained the relaxed crystal, in r²SCAN+D4."], "structure": {"cell": {"a": 3.567, "c": 5.704}, "sites": [["Ho", "2c", "1/3", "2/3", 0.25]], "relaxed_in": "r²SCAN+D4", "starting_structure": "a measured one from the Crystallography Open Database"}, "values": {"bulk_modulus_in_GPa": 44, "shear_modulus_in_GPa": 31, "Young's_modulus_in_GPa": 75}, "notes_on_the_results": {"notes": ["Elastic constants in GPa (atoms relaxed under strains of about 2%, x along a and y in the plane of a and b): C₁₁ = 88.0, C₁₂ = 30.0, C₁₃ = 17.0, C₃₃ = 88.8, C₄₄ = 29.7.", "A polycrystal, by Hill's mean: bulk modulus 43.6 GPa, shear modulus 30.9 GPa, Young's modulus 74.9 GPa, Poisson's ratio 0.21.", "A scan of these strained cells with the program dftd4 found no sharp step in D4."]}, "run_times": {"this_calculation": ["Our DFT code, r²SCAN+D4 relaxation in a fixed cell for the elastic constants, 5 runs (2 atoms, 7,935 k-points, spin-polarised): from 11 s (1 step) to 2.1 min (3 steps) on 16 vCPUs (AMD EPYC), summing to 4.0 min.", "dftd4, D4 dispersion coefficients under strain (2 atoms): 2 s on 4 vCPUs (AMD EPYC).", "Together these used 65 vCPU-minutes."]}}